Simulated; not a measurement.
{"formula": "NaYTe4O10", "space_group": "P4_2/nbc", "property": "the gap, split-off energies, and Rashba and valley splittings of an insulator", "method": {"name": "a study of the band edges with spin–orbit coupling, starting from the crystal as relaxed in r²SCAN", "program": "dft", "settings": {"functional": "r2SCAN"}, "run_in": "r²SCAN with spin–orbit coupling", "as_run": ["The DFT code calculated the crystal again in r²SCAN with spin–orbit coupling, self-consistently and with no atom moved."], "in_general": "The DFT code finds the band edges self-consistently with spin–orbit coupling, on the ground state's structure. A Rashba or other linear coefficient is half the slope at which the spins' branches part, from where time reversal joins them. In r²SCAN, split-off energies lie typically 5% under the measurements in Carrier and Wei (arXiv:cond-mat/0403409). One giant Rashba splitting matches Sakano's photoemission (arXiv:1205.3005). The gaps are too narrow. The DFT code gives the levels and spins. Our own scripts take their differences and slopes, and take the crystal field out of a split-off energy by Hopfield's model."}, "notes": ["The DFT code calculated the crystal again in r²SCAN with spin–orbit coupling, self-consistently and with no atom moved.", "The crystal has an inversion, which with time reversal keeps every level twofold, so no band's spins are split."], "values": {"band_gap_with_spin–orbit_coupling_in_r²SCAN_in_eV": 3.69, "split-off_energy_of_the_valence_edge_in_r²SCAN_in_eV": null, "spin_splitting_at_the_valence_edge_in_r²SCAN_in_meV": 0, "linear_coefficient_of_the_valence_edge's_spin_splitting_in_r²SCAN_in_eV_Å": 0, "share_of_Rashba's_pattern_in_the_valence_edge's_spins_in_r²SCAN_in_%": 0, "share_of_the_valence_edge's_spins_on_one_axis_in_r²SCAN_in_%": null, "overall_share_of_the_valence_edge's_spins_on_one_axis_in_r²SCAN_in_%": null, "split-off_energy_of_the_conduction_edge_in_r²SCAN_in_eV": null, "spin_splitting_at_the_conduction_edge_in_r²SCAN_in_meV": 0, "linear_coefficient_of_the_conduction_edge's_spin_splitting_in_r²SCAN_in_eV_Å": 0, "share_of_Rashba's_pattern_in_the_conduction_edge's_spins_in_r²SCAN_in_%": 0, "share_of_the_conduction_edge's_spins_on_one_axis_in_r²SCAN_in_%": null, "overall_share_of_the_conduction_edge's_spins_on_one_axis_in_r²SCAN_in_%": null, "valley_splitting_of_the_valence_edge_in_r²SCAN_in_meV": 0}, "structure": {"origin_choice": 2, "cell": {"a": 8.987, "c": 13.429}, "sites": [["Na", "4c", 0.25, 0.25, 0.25], ["Y", "4a", 0.25, 0.25, 0], ["Te", "16k", 0.0343, 0.5574, 0.1208], ["O", "8j", 0.5473, 0.5473, 0.25], ["O", "16k", 0.0299, 0.1245, 0.9477], ["O", "16k", 0.0936, 0.1695, 0.3716]], "relaxed_in": "r²SCAN", "starting_structure": "a measured one from the Crystallography Open Database"}, "notes_on_the_results": {"notes": ["Band gap with the coupling: 3.69 eV, indirect, from a point near k = (0, 0, 0.25) to Γ, against 3.74 eV without it. At the conduction edge's k-point the direct gap is only 10 meV wider. Here k is in the reciprocal axes of the conventional cell.", "Without the coupling, neither edge is a threefold level that lies clear of the other bands, so no split-off energy is given."]}, "run_times": {"this_calculation": ["r²SCAN+SOC single point with band energies (64 atoms, 8 k-points, with a search for the band edges over many further k-points): 58 s on 16 vCPUs (AMD EPYC)."]}}